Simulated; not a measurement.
{"formula": "ZrIrGe", "space_group": "Pnma", "property": "optical response and colour of a metal", "method": {"name": "r²SCAN", "program": "dft", "known_error": "In our tests on 21 metals, its reflectance near 633 nm missed the measured one by 4 percentage points in the median, but by 19 to 28 in copper, TiN and AuAl₂, and in an earlier test by 38 in VN."}, "notes": ["The spectrum is that of independent particles, without local fields or spin–orbit coupling. The free electrons' damping isn't calculated, but taken as 0.1 eV. The transitions between bands are smeared by 0.1 eV, and their lifetimes, which would smooth peaks and dips, are left out.", "A reflectance is a flat surface's at normal incidence, and the colour is that of its mirror reflection in daylight. They and ε are means over polarisations. The film is free-standing and has that mean ε, and the sunlight is AM1.5G. The sphere is far smaller than the wavelength, and a value for a range is a mean over photon energy.", "The lowest plasmon is taken as the first energy at which ε₁ rises through zero with an ε₂ under 2, or under 5 if that zero is sharp. The strongest peak of energy loss can lie far higher. Over 8 eV ε₁ often grazes zero, so the plasmon can be many eV wide, and another zero could have counted. Its energy hasn't been tested against measurement."], "caution": "The crystal's structure or ground state is in some doubt; see the notes after the results.", "structure": {"cell": {"a": 6.605, "b": 4.043, "c": 7.538}, "sites": [["Zr", "4c", 0.0197, 0.25, 0.1877], ["Ir", "4c", 0.1503, 0.25, 0.5651], ["Ge", "4c", 0.2702, 0.25, 0.8829]], "relaxed_in": "r²SCAN", "starting_structure": "a calculated one from the Materials Project"}, "values": {"unscreened_plasma_energy_of_free_electrons_eV": 2.95, "least_unscreened_plasma_energy_over_polarisations_eV": 2.59, "polarisation_of_plasmon_and_onset": "along c", "lowest_plasmon_eV": 20.87, "interband_onset_eV": null, "reflectance_percent": {"450 nm": 46, "550 nm": 48, "633 nm": 53, "650 nm": 53}, "permittivity_at_633_nm": {"ε1": 7.0, "ε2": 22}, "interband_ε2": {"0.5 eV": 22, "0.75 eV": 13, "1 eV": 14, "1.25 eV": 26, "1.5 eV": 25, "2 eV": 21, "3 eV": 16, "5 eV": 12}, "colour_CIELAB": {"L*": 75, "a*": 2, "b*": 3, "C*": 3}, "sunlight_absorbed_by_an_opaque_piece_percent": 50, "daylight_through_a_10_nm_film_percent": 23, "width_of_hyperbolic_range_eV": 0.0, "absorption_of_a_small_sphere_in_water_um2_per_um3": {"400 to 700 nm": 11, "700 to 1350 nm": 3.5}, "mean_interband_ε2_from_800_to_2500_nm": 19}, "ground_state": {"method": "r²SCAN", "program": "dft", "energy_above_hull_meV_per_atom": 0, "magnetic_order": "none"}, "notes_on_the_results": {"notes": ["The free electrons' plasma energy is 2.95 eV (2.6 along a, 2.8 along b and 3.4 along c). The plasmon is given for light polarised along c, where the crystal conducts best. That polarisation's ε₁ first rises through zero at 0.82 eV, but with an ε₂ of 13 that is too damped to count as a plasmon. The lowest zero that is sharp, or has little loss, is the plasmon at 20.87 eV.", "Up to 8 eV, the mean ε₂ of the transitions between bands has a local peak of 27 at 1.4 eV. For light polarised along c, the ε₂ of the transitions between bands is already over 1 at 0.3 eV, the lowest energy that is looked at, so no onset is given. A clear window, in which it stays under 1 just above the plasmon, is looked for only where the plasmon lies under 5 eV.", "At 633 nm, depending on the polarisation, it reflects 57% along a, 51% along b and 49% along c, a contrast of 8 points.", "The absorption of a small sphere of it in water has no strong, clear peak between 0.5 and 5 eV, but rises to 37 μm² per μm³ by 5 eV. The sphere's plasmon needs ε₁ near −3.5 and a small ε₂.", "From 4.89 eV to 5.68 eV, ε₁ is negative for one polarisation and positive for another, and that is the widest of several such stretches. But to count as hyperbolic it has to be larger in size than ε₂ in both, and no such range is 0.05 eV wide. Within that stretch it comes nearest at 5.27 eV, where ε is −0.04 + 10i along a, 2.0 + 13i along b and −1.5 + 10i along c.", "The remaining notes are on the crystal's structure and ground state.", "Learned potentials relaxed some other structures of this formula and put them higher, and DFT didn't calculate them, so one may still be lower."]}, "run_times": {"this_property": ["r²SCAN single point with independent-particle optics (12 atoms, 320 k-points, 100 empty bands): 32 min on 4 vCPUs (AMD EPYC)."]}}